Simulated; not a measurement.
{"formula": "SmNi2Ge2", "space_group": "I4/mmm", "property": "Bader charges", "method": {"name": "r²SCAN, with Bader's analysis of the density", "program": "our DFT code", "known_error": "In our tests on ten compounds of lanthanides with 4f in the core, our DFT code's charge on the lanthanide was 0.03 to 0.08 e higher than VASP's, and no other element's differed by more."}, "notes": ["A Bader charge is not an oxidation state: in a salt it's usually smaller, and in an alloy it also counts how the atoms share the space.", "Our own script averages the atoms' charges, and gives any maximum of the density on a bond between two like atoms of a non-metal or metalloid to those atoms.", "Electrons between the atoms, as in an electride, count as an atom's unless the density has a maximum there.", "The remaining notes are on the crystal's structure and ground state.", "Sm is calculated as trivalent, with its 4f electrons held in the core, so their moment and levels are left out. Its PAW file is pslibrary's, regenerated with an added f projector that was set by agreement with VASP."], "structure": {"cell": {"a": 4.085, "c": 9.774}, "sites": [["Sm", "2a", 0, 0, 0], ["Ni", "4d", 0, 0.5, 0.25], ["Ge", "4e", 0, 0, 0.3686]], "relaxed_in": "r²SCAN", "starting_structure": "a calculated one from the Materials Project"}, "values": {"mean_charges_e": {"Sm": 1.6, "Ni": -0.33, "Ge": -0.46}, "mean_basin_volumes_Å3": {"Sm": 17.9, "Ni": 13.8, "Ge": 18.0}}, "ground_state": {"method": "r²SCAN", "program": "our DFT code", "energy_above_hull_meV_per_atom": 0, "magnetic_order_without_4f_moments": "none"}, "run_times": {"this_property": ["Our DFT code, r²SCAN single point with Bader charges (5 atoms, 1,125 k-points): 16 s on 4 vCPUs (AMD EPYC)."]}}